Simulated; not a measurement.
{"material": "amorphous P₂Zr₂O₉ on GaAs", "family": "amorphous insulators on silicon, germanium and other cubic channels", "design": {"channel": "GaAs", "host": "Zr", "guest": "P", "share": 0.5, "nitrogen": 0}, "what": "one cell of amorphous P₂Zr₂O₉", "formula": "Zr16O72P16", "method": "Quenched from the melt with the learned potential PET-MAD, which also gave the vibrations, and relaxed with its cell in r²SCAN (our DFT code). The gap with vibrations is from one snapshot, so its difference from the gap at rest is noisy. A gap is at Γ. It passes over one filled level for every 20 anions, and up to as many empty ones that are spread over fewer than ten atoms. The optical permittivity is from r²SCAN in VASP.", "check_against_measurements": {"summary": "This method failed its check, against internal photoemission from one group on 12 channels and photoemission from seven groups on silicon. Between channels, a change in the insulator's conduction edge over the channel's valence edge was 0.68 eV off (root mean square), where 0.5 was allowed and predicting no change gives 0.70. A change of insulator was 0.69 eV off for electrons, against 0.64, and 0.87 for holes, against 0.92. Without silica, both were about twice as far off as predicting no change. Against internal photoemission, the conduction edges of insulators other than silica lay 0.5 eV too low on silicon, on average, and 0.5 eV too high on germanium. Barriers for holes were 0.7 eV too high on average, and Al₂O₃'s and HfO₂'s on silicon 0.9 to 2.3 eV too high. Nine of the alloy channels weren't compared, SiGe among them. The channel's gap, which the barrier for electrons subtracts, is unchecked, as are the density, the permittivity and the bonds.", "properties": {}}, "caveats": ["By our own rule, a cell is partly crystallised if its cations' strongest Bragg peak is over half a perfect crystal's. Glassy ones have 0.15 to 0.4 of it, and some lie between.", "The hybrid's gaps of these glasses can miss those of real films by about 2 eV either way. Silica's is 9.9 eV against a measured 8.9 (Afanas'ev and Stesmans, 2000)."], "quench_ps": 14.1, "partly_crystallised": false, "density_g_cm3": 3.1, "optical_permittivity_zz": 2.752, "gap_ev": {"r2scan": 4.894, "hse06": 6.033, "dielectric_dependent_pbe0": 7.968, "dielectric_dependent_pbe0_with_vibrations": 7.938}, "cations": {"P": {"anions_around": 4.0, "median_bond_angstrom": 1.533}, "Zr": {"anions_around": 6.0, "median_bond_angstrom": 2.126}}, "largest_force_left_ev_angstrom": 0.046, "structure_from_learned_potential": {"lattice_angstrom": [[11.83, 0.0, 0.0], [0.0, 11.83, 0.0], [0.0, 0.0, 11.83]], "sites_fractional": [["P", 0.829, 0.8137, 0.5009], ["O", 0.1039, 0.3657, 0.9529], ["O", 0.0738, 0.4039, 0.2296], ["P", 0.2888, 0.9619, 0.6929], ["O", 0.5947, 0.4236, 0.7541], ["O", 0.3767, 0.3967, 0.6446], ["O", 0.3769, 0.3529, 0.9209], ["O", 0.6718, 0.2019, 0.6359], ["O", 0.8692, 0.7474, 0.4009], ["O", 0.8843, 0.2401, 0.3285], ["O", 0.8985, 0.7591, 0.178], ["O", 0.6761, 0.2427, 0.3844], ["O", 0.8324, 0.9053, 0.8309], ["O", 0.3302, 0.7574, 0.8533], ["Zr", 0.767, 0.6958, 0.2582], ["P", 0.5615, 0.1704, 0.4079], ["O", 0.3153, 0.0362, 0.5889], ["O", 0.4169, 0.2038, 0.0496], ["P", 0.6418, 0.6504, 0.5063], ["Zr", 0.8771, 0.0755, 0.8568], ["O", 0.8141, 0.9416, 0.4864], ["P", 0.405, 0.3321, 0.0509], ["Zr", 0.9163, 0.3388, 0.1797], ["O", 0.1682, 0.4065, 0.5988], ["O", 0.4284, 0.7512, 0.1142], ["O", 0.2379, 0.4796, 0.7873], ["O", 0.1614, 0.6201, 0.5435], ["Zr", 0.2268, 0.9657, 0.4528], ["O", 0.9348, 0.6156, 0.011], ["O", 0.858, 0.4258, 0.0485], ["O", 0.1653, 0.6109, 0.0329], ["O", 0.2695, 0.8128, 0.4557], ["Zr", 0.3591, 0.1704, 0.8762], ["P", 0.2072, 0.9275, 0.1728], ["O", 0.7277, 0.7381, 0.7757], ["O", 0.5151, 0.7092, 0.7503], ["O", 0.2805, 0.4961, 0.4366], ["O", 0.9019, 0.5, 0.2838], ["Zr", 0.0374, 0.7149, 0.1109], ["P", 0.0609, 0.2454, 0.9649], ["O", 0.4937, 0.2448, 0.4848], ["P", 0.8261, 0.5457, 0.0099], ["Zr", 0.5352, 0.3047, 0.6585], ["Zr", 0.6128, 0.9803, 0.2456], ["O", 0.9459, 0.0214, 0.994], ["O", 0.2433, 0.2691, 0.7523], ["P", 0.6049, 0.0106, 0.9496], ["O", 0.7045, 0.848, 0.265], ["O", 0.6683, 0.5761, 0.6063], ["Zr", 0.7198, 0.052, 0.597], ["Zr", 0.2368, 0.4729, 0.9634], ["P", 0.7171, 0.8603, 0.8007], ["Zr", 0.2802, 0.7404, 0.0159], ["O", 0.0626, 0.4715, 0.428], ["O", 0.0722, 0.9946, 0.496], ["O", 0.6928, 0.6068, 0.3978], ["O", 0.2784, 0.0245, 0.8051], ["O", 0.9711, 0.2226, 0.8743], ["O", 0.0914, 0.9759, 0.1464], ["O", 0.255, 0.9819, 0.2806], ["O", 0.0802, 0.6171, 0.2641], ["O", 0.5091, 0.4017, 0.0871], ["O", 0.7037, 0.7707, 0.5314], ["O", 0.7797, 0.5375, 0.8904], ["O", 0.1613, 0.1596, 0.9567], ["O", 0.1122, 0.8103, 0.9772], ["O", 0.2774, 0.9402, 0.0614], ["Zr", 0.1018, 0.9804, 0.9613], ["O", 0.1816, 0.8958, 0.6649], ["O", 0.4653, 0.1983, 0.7595], ["O", 0.0056, 0.2331, 0.0821], ["O", 0.5797, 0.6194, 0.9346], ["O", 0.7471, 0.2748, 0.1828], ["O", 0.5745, 0.6729, 0.2219], ["O", 0.6332, 0.8842, 0.9046], ["O", 0.6041, 0.0569, 0.4604], ["O", 0.0352, 0.9972, 0.8005], ["O", 0.4822, 0.8644, 0.286], ["O", 0.7383, 0.5918, 0.0989], ["O", 0.5138, 0.1325, 0.2951], ["O", 0.3953, 0.8795, 0.6997], ["O", 0.1985, 0.7954, 0.1837], ["P", 0.0314, 0.5047, 0.2986], ["Zr", 0.5247, 0.5772, 0.0723], ["O", 0.4879, 0.0404, 0.9112], ["O", 0.3824, 0.6753, 0.3078], ["O", 0.3684, 0.5825, 0.0029], ["O", 0.7021, 0.0856, 0.9079], ["P", 0.1697, 0.5002, 0.5031], ["O", 0.608, 0.9967, 0.0787], ["P", 0.2624, 0.385, 0.7014], ["P", 0.766, 0.2062, 0.29], ["Zr", 0.0008, 0.9469, 0.6408], ["P", 0.4653, 0.7458, 0.2409], ["O", 0.8757, 0.0653, 0.6708], ["O", 0.7512, 0.08, 0.2734], ["O", 0.3338, 0.6833, 0.6528], ["O", 0.5153, 0.6757, 0.4968], ["P", 0.3964, 0.749, 0.7419], ["O", 0.2982, 0.3805, 0.1062], ["O", 0.9104, 0.8016, 0.6029], ["Zr", 0.3355, 0.6632, 0.4801], ["Zr", 0.6455, 0.5798, 0.7852], ["O", 0.6649, 0.9332, 0.7047]]}, "structure_after_r2scan": {"lattice_angstrom": [[11.826, 0.293, 0.029], [0.293, 11.874, -0.115], [0.029, -0.115, 11.861]], "sites_fractional": [["P", 0.8287, 0.8088, 0.5003], ["O", 0.1048, 0.3625, 0.95], ["O", 0.0747, 0.4011, 0.2354], ["P", 0.2935, 0.9631, 0.6883], ["O", 0.5987, 0.4289, 0.7551], ["O", 0.3778, 0.4016, 0.6466], ["O", 0.3749, 0.3537, 0.9162], ["O", 0.6763, 0.203, 0.6328], ["O", 0.8704, 0.7377, 0.4015], ["O", 0.8771, 0.2324, 0.3226], ["O", 0.891, 0.7599, 0.1786], ["O", 0.6672, 0.2472, 0.3725], ["O", 0.8396, 0.9042, 0.8304], ["O", 0.3325, 0.7692, 0.854], ["Zr", 0.7654, 0.6908, 0.2586], ["P", 0.5596, 0.175, 0.406], ["O", 0.3153, 0.0316, 0.5817], ["O", 0.4195, 0.207, 0.0441], ["P", 0.646, 0.6499, 0.5094], ["Zr", 0.8734, 0.0783, 0.8622], ["O", 0.8071, 0.935, 0.4811], ["P", 0.4059, 0.3348, 0.0452], ["Zr", 0.9181, 0.3391, 0.1862], ["O", 0.1716, 0.4103, 0.5931], ["O", 0.4181, 0.7396, 0.1174], ["O", 0.2288, 0.4811, 0.7853], ["O", 0.1643, 0.6244, 0.5497], ["Zr", 0.217, 0.9619, 0.4558], ["O", 0.9387, 0.6144, 0.0106], ["O", 0.8723, 0.4249, 0.0497], ["O", 0.1642, 0.6133, 0.0327], ["O", 0.2677, 0.8093, 0.4607], ["Zr", 0.3642, 0.172, 0.8698], ["P", 0.1986, 0.9217, 0.1775], ["O", 0.7368, 0.7367, 0.7762], ["O", 0.5201, 0.7092, 0.7546], ["O", 0.2825, 0.4991, 0.4335], ["O", 0.9013, 0.5048, 0.2866], ["Zr", 0.0324, 0.7184, 0.1104], ["P", 0.061, 0.2456, 0.9649], ["O", 0.4948, 0.2505, 0.4886], ["P", 0.834, 0.5436, 0.0111], ["Zr", 0.5393, 0.3096, 0.6607], ["Zr", 0.6078, 0.9794, 0.2499], ["O", 0.9388, 0.0284, 0.0008], ["O", 0.2462, 0.2715, 0.7444], ["P", 0.6049, 0.0076, 0.9535], ["O", 0.698, 0.8452, 0.2768], ["O", 0.6768, 0.5746, 0.6068], ["Zr", 0.7209, 0.0489, 0.5965], ["Zr", 0.2312, 0.473, 0.9598], ["P", 0.7254, 0.8598, 0.8004], ["Zr", 0.2757, 0.7386, 0.0125], ["O", 0.0642, 0.4838, 0.4288], ["O", 0.0616, 0.987, 0.5049], ["O", 0.693, 0.6054, 0.3977], ["O", 0.2859, 0.0319, 0.7968], ["O", 0.9666, 0.2228, 0.8798], ["O", 0.081, 0.9723, 0.1529], ["O", 0.2449, 0.9751, 0.285], ["O", 0.0766, 0.6159, 0.2586], ["O", 0.5093, 0.4012, 0.0783], ["O", 0.7056, 0.7677, 0.5347], ["O", 0.7874, 0.533, 0.8921], ["O", 0.1606, 0.1549, 0.9535], ["O", 0.1066, 0.8116, 0.9779], ["O", 0.2684, 0.935, 0.0665], ["Zr", 0.0968, 0.9827, 0.9702], ["O", 0.187, 0.8988, 0.6669], ["O", 0.4734, 0.2019, 0.7586], ["O", 0.0124, 0.2356, 0.0852], ["O", 0.5851, 0.6194, 0.9377], ["O", 0.7463, 0.2853, 0.1772], ["O", 0.576, 0.6727, 0.2163], ["O", 0.6414, 0.883, 0.9056], ["O", 0.6115, 0.062, 0.4535], ["O", 0.0351, 0.9967, 0.8091], ["O", 0.4749, 0.8657, 0.2782], ["O", 0.7455, 0.5907, 0.1003], ["O", 0.5037, 0.1343, 0.299], ["O", 0.4004, 0.8769, 0.6944], ["O", 0.1933, 0.7908, 0.185], ["P", 0.0314, 0.5079, 0.2988], ["Zr", 0.5189, 0.5761, 0.0674], ["O", 0.4894, 0.0386, 0.9084], ["O", 0.3891, 0.676, 0.3144], ["O", 0.3662, 0.5816, 0.9876], ["O", 0.6997, 0.0831, 0.9168], ["P", 0.1726, 0.5066, 0.5023], ["O", 0.601, 0.9904, 0.0812], ["P", 0.2618, 0.3875, 0.6982], ["P", 0.7591, 0.2085, 0.2782], ["Zr", 0.0022, 0.9375, 0.6515], ["P", 0.4637, 0.7443, 0.2412], ["O", 0.874, 0.0583, 0.6734], ["O", 0.7415, 0.0852, 0.2531], ["O", 0.3386, 0.6814, 0.6584], ["O", 0.5184, 0.6777, 0.5044], ["P", 0.4003, 0.7509, 0.744], ["O", 0.2992, 0.3881, 0.1025], ["O", 0.9106, 0.8004, 0.6016], ["Zr", 0.3404, 0.6613, 0.485], ["Zr", 0.6543, 0.5811, 0.7866], ["O", 0.6709, 0.9332, 0.7061]]}, "run_times": ["r²SCAN and HSE06 on the channel's crystal in our DFT code (8 atoms): 46 s on 16 vCPUs (Intel Xeon).", "melt, quench and vibrations of the glass with PET-MAD, 6 runs (104 atoms): 822 to 900 s each on 4 vCPUs (Intel Xeon).", "r²SCAN relaxation of the glass in our DFT code, 6 runs (104 atoms): 122 to 902 s each on 16 vCPUs (AMD EPYC, Intel Xeon).", "levels of the glass in our DFT code, once with HSE06 and twice with dielectric-dependent PBE0, 6 runs (104 atoms): 188 to 591 s each on 16 vCPUs (AMD EPYC, Intel Xeon).", "melt and quench of the insulator on the channel with PET-MAD, 10 runs (230 atoms): 764 to 1,260 s each on 16 vCPUs (AMD EPYC).", "r²SCAN relaxation of the stack in our DFT code, 10 runs (230 atoms): 311 to 726 s each on 16 vCPUs (AMD EPYC, Intel Xeon)."]}